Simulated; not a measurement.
{"formula": "Fr2TlInCl6", "space_group": "Fm-3m", "property": "relaxed structure and formation energy", "method": {"name": "r²SCAN+rVV10", "program": "our DFT code", "known_error": "On compounds with a large volume per atom in our tests, it missed measured formation enthalpies by 0.06 eV per atom and volumes by 1.7% on average."}, "notes": ["A learned potential took the relaxation's first steps, and DFT finished it. No distortion of lower symmetry was looked for, except any that an order of spins or orbitals brings, so the crystal may be unstable against one.", "The values with spin–orbit coupling rest on a further run, with no atom moved. All the others leave it out. In our tests on six compounds, our DFT code and VASP differed by 0.01 eV per atom on average in the coupling's effect on the formation energy.", "The hull is built from a list of measured and predicted phases of these elements, in the same method. Most of those were relaxed by a learned potential and then loosely by DFT, which in a few left the potential's cell as it was.", "Our list of phases has no other structure of this formula, so none was compared.", "Nearly all the compounds of Fr from which the hull is built are copies of like elements' compounds, so a missing competing phase is likelier than usual.", "Francium has no stable isotope, so this crystal is radioactive.", "Without spin–orbit coupling, the gap in r²SCAN+rVV10 of a halide of Tl or Pb is typically about 10% too narrow."], "structure": {"cell": {"a": 11.016}, "sites": [["Fr", "8c", 0.25, 0.25, 0.25], ["Tl", "4a", 0, 0, 0], ["In", "4b", 0.5, 0.5, 0.5], ["Cl", "24e", 0.2714, 0, 0]], "relaxed_in": "r²SCAN+rVV10", "before_relaxation": {"source": "a guess, made by putting other elements into another crystal's structure, with its cell estimated from like compounds, by learned potentials and a fit to DFT's volumes", "space_group": "Fm-3m", "cell": {"a": 11.198}, "sites": [["Fr", "8c", 0.25, 0.25, 0.25], ["Tl", "4a", 0, 0, 0], ["In", "4b", 0.5, 0.5, 0.5], ["Cl", "24e", 0.2721, 0, 0]]}}, "values": {"formation_energy_eV_per_atom": -1.81, "energy_above_hull_meV_per_atom": 1, "band_gap_eV": 2.81, "gap_is_direct": false, "least_direct_gap_eV": 3.48, "density_g_per_cm3": 4.86, "volume_Å3_per_atom": 33.42, "magnetic_order": "none", "formation_energy_with_spin_orbit_eV_per_atom": -1.791, "band_gap_with_spin_orbit_eV": 2.72, "least_direct_gap_with_spin_orbit_eV": 3.4, "dimensions_of_bonding": 3, "is_polar": false, "nearest_neighbours_Å": {"In–Cl": 2.52, "Tl–Cl": 2.99, "Fr–Cl": 3.9}, "neighbours": {"Fr": "12 Cl at 3.90 Å [FrCl₁₂ cuboctahedron]", "Tl": "6 Cl at 2.99 Å [TlCl₆ octahedron]", "In": "6 Cl at 2.52 Å [InCl₆ octahedron]", "Cl": "1 In at 2.52 Å, 1 Tl at 2.99 Å (In–Cl–Tl 180°) and 4 Fr at 3.90 Å"}, "lowest_mixture_of_other_formulas": [{"formula": "Fr3In2Cl9", "space_group": "R-3c", "share_of_atoms": 0.7, "formation_energy_eV_per_atom": -1.916, "structure_is_by_analogy": true}, {"formula": "TlCl", "space_group": "Pm-3m", "share_of_atoms": 0.2, "formation_energy_eV_per_atom": -1.214, "structure_is_from": "the Materials Project"}, {"formula": "FrCl", "space_group": "Pm-3m", "share_of_atoms": 0.1, "formation_energy_eV_per_atom": -2.266, "structure_is_by_analogy": true}], "energy_above_that_mixture_meV_per_atom": 1}, "notes_on_the_results": {"notes": ["Through its 6 Cl, Tl shares corners with 6 In. Through its 6 Cl, In shares corners with 6 Tl. That count leaves out Fr.", "The formation energy is relative to bcc Fr (a calculated form, as the solid has never been made), hcp Tl, fcc In and Cl₂ molecules.", "The relaxed crystal is itself among the listed phases, one built by analogy with a form of Cs₂TlInCl₆.", "No moments survive from a start with parallel spins.", "The band gap is indirect, from X to L. The least direct gap lies at a point near k = (0.71, 0.54, 0.25). Here k is in the reciprocal axes of the conventional cell."]}, "run_times": {"relaxation_and_ground_state": ["The learned potential PET-MAD, first guess at the structure, which DFT may not use (10 atoms): 14 s on 4 vCPUs (Intel Xeon).", "Our DFT code, r²SCAN+rVV10 single point, 2 runs (10 atoms): 14 s (16 k-points) and 69 s (3×3×3 k-mesh, spin-polarised) on 4 vCPUs (Intel Xeon).", "Our DFT code, r²SCAN+rVV10 relaxation (10 atoms, 3×3×3 k-mesh, 5 steps): 89 s on 4 vCPUs (Intel Xeon).", "Our DFT code, r²SCAN+rVV10 relaxation (10 atoms, 5×5×5 k-mesh, 2 steps): 7 s on 16 vCPUs (AMD EPYC).", "Our DFT code, r²SCAN+rVV10 single point with band energies, 3 runs (10 atoms, 3×3×3 k-mesh): from 18 s (bands at 22 k-points) to 34 s (bands at 15 k-points) on 4 vCPUs (Intel Xeon), summing to 82 s.", "Our DFT code, r²SCAN+rVV10+SOC single point with band energies (10 atoms, 16 k-points, bands at 10 k-points): 31 s on 16 vCPUs (Intel Xeon).", "Together these used 28 vCPU-minutes."]}}